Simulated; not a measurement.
{"formula": "CaAlSi", "space_group": "P6_3/mmc", "property": "relaxed structure and formation energy", "method": {"name": "r²SCAN", "program": "dft", "known_error": "On alloys and other crystals with few anions or none in our tests, it missed measured formation enthalpies by 0.05 eV per atom and volumes by 1.5% on average. Its competing phases and elements may have used any of our builds. Put on one zero, their energies agreed within 0.13 meV per atom in nine of ten, but about one magnetic run in fifty ended in another state."}, "notes": ["A learned potential took the relaxation's first steps, and DFT finished it. No distortion of lower symmetry was looked for, except any that an order of spins or orbitals brings, so the crystal may be unstable against one.", "The hull is built from a list of measured and predicted phases of these elements, in the same method. Most of those were relaxed by a learned potential and then loosely by DFT, which in a few left the potential's cell as it was.", "The states at the Fermi level are averaged over about 0.1 eV.", "A label such as Ca1 counts that element's sites, in the structure's order.", "A crystal with this formula and space group has been made, but this one began from another, predicted structure, and needn't have the same arrangement of atoms.", "The formation energy is relative to fcc Ca, fcc Al and diamond Si."], "caution": "Some of these results are doubtful; see the notes after them.", "structure": {"cell": {"a": 4.196, "c": 17.382}, "sites": [["Ca", "2a", 0, 0, 0], ["Ca", "2b", 0, 0, 0.25], ["Al", "4f", "1/3", "2/3", 0.1403], ["Si", "4f", "1/3", "2/3", 0.6161]], "relaxed_in": "r²SCAN", "before_relaxation": {"source": "a calculated one from the Alexandria database", "space_group": "P6_3/mmc", "cell": {"a": 4.206, "c": 17.365}, "sites": [["Ca", "2a", 0, 0, 0], ["Ca", "2b", 0, 0, 0.25], ["Al", "4f", "1/3", "2/3", 0.1394], ["Si", "4f", "1/3", "2/3", 0.616]]}}, "values": {"formation_energy_eV_per_atom": -0.446, "energy_above_hull_meV_per_atom": 0, "cohesive_energy_eV_per_atom": 3.89, "band_gap_eV": 0.0, "states_at_fermi_level_per_eV_per_atom": 0.35, "unenhanced_sommerfeld_coefficient_mJ_per_K2_per_mol_of_atoms": 0.83, "density_g_per_cm3": 2.38, "volume_Å3_per_atom": 22.08, "magnetic_order": "none", "dimensions_of_bonding": 3, "is_polar": false, "nearest_neighbours_Å": {"Al–Si": 2.46, "Ca–Al": 3.08, "Ca–Si": 3.15}, "neighbours": {"Ca1": "6 Si at 3.15 Å and 6 Al at 3.44 Å", "Ca2": "6 Al at 3.08 Å and 6 Si at 3.36 Å", "Al": "3 Si at 2.46 Å and 6 Ca (3 at 3.08 and 3 at 3.44 Å)", "Si": "3 Al at 2.46 Å and 6 Ca (3 at 3.15 and 3 at 3.36 Å)"}, "shortest_distances_of_other_pairs_Å": {"Al–Al": 3.81}, "lowest_mixture_of_other_formulas": [{"formula": "CaAl2Si2", "space_group": "P-3m1", "share_of_atoms": 0.417, "formation_energy_eV_per_atom": -0.356, "structure_is_from": "the Materials Project"}, {"formula": "CaSi", "space_group": "Cmcm", "share_of_atoms": 0.333, "formation_energy_eV_per_atom": -0.609, "structure_is_from": "the Materials Project"}, {"formula": "CaAl2", "space_group": "Fd-3m", "share_of_atoms": 0.25, "formation_energy_eV_per_atom": -0.363, "structure_is_from": "the Materials Project"}], "energy_above_that_mixture_meV_per_atom": -5}, "measured": ["Measured on CaAlSi (P-6m2): band gap 0 eV (a metal, no gap).", "Measured on CaAlSi (phase not stated): band gap 0 eV (a metal, no gap)."], "notes_on_the_results": {"notes": ["Another structure of this formula, one from the Materials Project in space group P-6m2, lies 2 meV per atom above the crystal, which counts as a tie, and has nearly the same volume.", "No moments survive from a start with parallel spins."]}, "run_times": {"relaxation_and_ground_state": ["The learned potential PET-MAD, first guess at the structure, which DFT may not use (12 atoms): 10 s on 4 vCPUs (AMD EPYC).", "r²SCAN single point, 4 runs (12 atoms): from 12 s (432 k-points) to 31 s (72 k-points, spin-polarised) on 4 vCPUs (Intel Xeon), summing to 78 s.", "r²SCAN relaxation (12 atoms, 243 k-points, 6 steps): 5 s on 16 vCPUs (AMD EPYC).", "r²SCAN single point with band energies (12 atoms, 300 k-points, bands at 96 k-points): 10 s on 16 vCPUs (Intel Xeon).", "Together these used 9.9 vCPU-minutes."]}}